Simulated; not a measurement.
{"formula": "AgAuBr2", "space_group": "C2/m", "property": "electric field gradients and quadrupole couplings", "method": {"name": "r²SCAN+rVV10", "program": "dft", "known_error": "These runs use's own PAW data, which differ from the ground state's."}, "notes": ["The gradients are for atoms at rest. Vzz is the tensor's principal value of largest size. A coupling is the size of eQVzz/h, for the isotope's tabulated quadrupole moment Q (Stone, IAEA, INDC(NDS)-0833, 2021).", "Spin–orbit coupling is left out, which can move the gradients at and beside Au. In our tests it moved some heavy elements' by next to nothing, and Bi's in Bi₂Se₃ by over half.", "The remaining notes are on the crystal's structure and ground state.", "r²SCAN+rVV10 puts Cu's and Ag's filled d levels too high, so such a compound's gap is typically 1 to 2 eV too narrow, and can close.", "With spin–orbit coupling a gap in r²SCAN+rVV10 is usually too narrow, so it needn't be nearer the real one than the gap without."], "values": {"sites": {"Ag": {"Vzz_1e21_V_per_m2": 9.56, "asymmetry": 0.02}, "Au": {"Vzz_1e21_V_per_m2": -34.6, "asymmetry": 0.22, "Vzz_axis": "towards a neighbouring Br", "isotope": "197Au", "quadrupole_coupling_size_MHz": 458, "highest_NQR_line_MHz": 231}, "Br": {"Vzz_1e21_V_per_m2": 36.4, "asymmetry": 0.06, "isotope": "79Br", "quadrupole_coupling_size_MHz": 272, "highest_NQR_line_MHz": 136}}}, "structure": {"cell": {"a": 12.477, "b": 3.875, "c": 4.48, "beta": 94.15}, "sites": [["Ag", "2a", 0, 0, 0], ["Au", "2d", 0, 0.5, 0.5], ["Br", "4i", 0.3434, 0, 0.7906]], "relaxed_in": "r²SCAN+rVV10", "starting_structure": "a calculated one from the Alexandria database"}, "ground_state": {"method": "r²SCAN+rVV10", "program": "dft", "energy_above_hull_meV_per_atom": 60, "magnetic_order": "none"}, "notes_on_the_results": {"notes": ["By Löwdin's projections in the DFT code, Au's d orbitals hold 9.71 electrons, and dxy + dx²−y² − (dxz + dyz)/2 − dz² is +0.22, with z along the axis of Vzz. These counts move charge from anions to cations, so they compare only between sites with like neighbours, and to about 0.03 electron. A positive imbalance makes Vzz more positive, but uneven p orbitals, which aren't counted, often outweigh it.", "The gradient at Au is less sure than the known error says. Those of linear gold(I) were 11 to 38% too small, and those of square-planar gold(III) up to 1.9 mm/s off, most of all where the measured one is near zero."]}, "run_times": {"this_property": ["r²SCAN+rVV10 single point with electric field gradients (4 atoms, 405 k-points): 10 s on 4 vCPUs (Intel Xeon).", "r²SCAN+rVV10 single point (4 atoms, 405 k-points): 10 s on 4 vCPUs (AMD EPYC).", "Together these used 80 vCPU-seconds."]}}